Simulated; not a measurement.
{"formula": "Ge2As2Se5", "space_group": "P-3m1", "property": "Seebeck coefficient against doping and temperature", "of": {"carriers": "holes"}, "method": {"name": "Boltzmann equation at a constant relaxation time, on r²SCAN's bands with spin–orbit coupling and without rVV10", "program": "The DFT code and BoltzTraP2 26.3.1", "known_error": "In our tests on 18 doped crystals with gaps under 1 eV in r²SCAN, it missed 76 measured coefficients by 24 μV/K in the median, and nine in ten by under 100. Our checks add no k-points between the lines that a note describes, so a value can occasionally be off by several times what they show, above all where many bands cross near an edge, as in a supercell."}, "notes": ["Each mass is that of one parabolic band with as many holes and the same conductivity or Seebeck coefficient. Those are of the holes alone, and count the undoped crystal's own among them.", "The values without an axis are for grains of all orientations side by side.", "While one sign of carrier conducts, the coefficient depends on how the relaxation time changes with energy, and not on its length. The second set of values has scattering in proportion to the density of states, which in doped crystals missed measurements by more, nearly always falling short, and sometimes had the wrong sign.", "The highest power factor is sought among the dopings of 10¹⁷ to 10²¹ per cm³ that give the coefficient the carriers' own sign, and leave the Fermi level within 0.5 eV of the gap.", "Doping only moves the Fermi level in the static crystal's bands, which is crude at 10²¹ per cm³. Phonon drag and polarons are left out, and whether the crystal can be so doped or so heated isn't calculated."], "caution": "Some of these results are doubtful; see the notes after them.", "values": {"net_doping_per_cm3": [1e+18, 1e+19, 1e+20, 1e+21], "seebeck_coefficient_microvolt_per_K": {"300 K": [556, 360, 182, 59], "600 K": [295, 455, 272, 105], "900 K": [20, 193, 310, 135]}, "seebeck_coefficient_with_scattering_by_density_of_states_microvolt_per_K": {"300 K": [476, 282, 119, 18], "600 K": [57, 374, 205, 53], "900 K": [-148, -1, 238, 85]}, "seebeck_coefficient_by_axis_microvolt_per_K": {"a": {"300 K": [543, 347, 168, 58], "600 K": [239, 441, 262, 105], "900 K": [-30, 148, 303, 136]}, "c": {"300 K": [637, 439, 246, 61], "600 K": [528, 498, 303, 105], "900 K": [247, 358, 328, 132]}}, "conductivity_over_relaxation_time_1e18_per_ohm_m_s": {"300 K": [0.088, 0.86, 7.7, 59], "600 K": [0.13, 0.68, 6.5, 52], "900 K": [1.1, 1.2, 5.5, 45]}, "conductivity_over_relaxation_time_by_axis_1e18_per_ohm_m_s": {"a": {"300 K": [0.11, 1.1, 9.4, 60], "600 K": [0.16, 0.78, 7.3, 55], "900 K": [1.3, 1.4, 6.0, 48]}, "c": {"300 K": [0.038, 0.38, 4.3, 56], "600 K": [0.078, 0.48, 4.9, 47], "900 K": [0.59, 0.78, 4.4, 40]}}, "undoped_seebeck_coefficient_microvolt_per_K": {"300 K": -82, "600 K": 11, "900 K": -2}, "undoped_seebeck_coefficient_with_scattering_by_density_of_states_microvolt_per_K": {"300 K": -363, "600 K": -206, "900 K": -162}, "undoped_seebeck_coefficient_by_axis_microvolt_per_K": {"a": {"300 K": -130, "600 K": -52, "900 K": -51}, "c": {"300 K": 338, "600 K": 364, "900 K": 229}}, "undoped_conductivity_over_relaxation_time_1e18_per_ohm_m_s": {"300 K": 0.00028, "600 K": 0.12, "900 K": 1.1}, "undoped_conductivity_over_relaxation_time_by_axis_1e18_per_ohm_m_s": {"a": {"300 K": 0.00038, "600 K": 0.15, "900 K": 1.4}, "c": {"300 K": 8.9e-05, "600 K": 0.054, "900 K": 0.57}}, "undoped_carriers_of_each_sign_per_cm3": {"300 K": 1500000000000000.0, "600 K": 8.4e+17, "900 K": 9.3e+18}, "fermi_level_below_the_valence_band_top_eV": {"300 K": [-0.1, -0.04, 0.03, 0.17], "600 K": [-0.25, -0.15, -0.03, 0.15], "900 K": [-0.29, -0.25, -0.1, 0.12]}, "conductivity_mass_in_electron_masses": {"300 K": [0.32, 0.33, 0.37, 0.48], "600 K": [0.42, 0.42, 0.44, 0.54], "900 K": [0.51, 0.51, 0.52, 0.62]}, "seebeck_mass_in_electron_masses": {"300 K": [1.6, 1.6, 1.8, 2.0], "600 K": [1.9, 1.9, 1.9, 1.9], "900 K": [1.8, 1.8, 1.8, 1.8]}, "highest_power_factor_over_relaxation_time_1e10_W_per_m_K2_s": {"300 K": 28, "600 K": 66, "900 K": 89}, "doping_at_that_power_factor_per_cm3": {"300 K": 2e+20, "600 K": 5e+20, "900 K": 6e+20}, "seebeck_coefficient_at_that_power_factor_microvolt_per_K": {"300 K": 128, "600 K": 156, "900 K": 173}, "gap_of_these_bands_eV": 0.53}, "structure": {"cell": {"a": 3.849, "c": 15.819}, "sites": [["Ge", "2d", "1/3", "2/3", 0.1059], ["As", "2c", 0, 0, 0.3195], ["Se", "1a", 0, 0, 0], ["Se", "2d", "1/3", "2/3", 0.408], ["Se", "2d", "1/3", "2/3", 0.7919]], "relaxed_in": "r²SCAN+rVV10", "starting_structure": "a calculated one from the Alexandria database"}, "ground_state": {"method": "r²SCAN+rVV10", "program": "dft", "energy_above_hull_meV_per_atom": 98, "magnetic_order": "none"}, "notes_on_the_results": {"notes": ["The undoped crystal's own electrons and holes change the coefficient by 10 μV/K or more up to 10¹⁹ per cm³ at 600 K and up to 10¹⁹ at 900 K, and the second set's often at heavier doping and lower temperature too. Those values hang on the gap, and on giving electrons and holes the same relaxation time. r²SCAN usually makes a gap too narrow. HSE06 gives these bands a gap of 0.70 eV.", "The bands have a gap of 0.53 eV, against a gap of 0.57 eV without spin–orbit coupling.", "The sums count the calculated bands' states within 1.2 eV of the band edges, with BoltzTraP2's limit on the Fermi function's argument (fd._FD_XMAX) set to 60. For the second set, our script finds the mean squared velocity at each energy in bins of 0.005 meV, on up to eight randomly shifted k-meshes.", "BoltzTraP2 interpolated the bands from 3,375 k-points that symmetry leaves distinct, and misses further points near the edges by about 1 meV. The crystal's lattice planes lie up to 15.8 Å apart, so each k-point near a band edge was put on a line of 16 across the zone, at right angles to those planes. As a check, the sums were repeated with lines of half as many, and with a Fourier series that is smoother from one line to the next, each time with other random shifts. That changes the given tables of Seebeck coefficients and conductivities by 1% or less, with a coefficient's size taken as at least 86 μV/K and at most 500.", "The undoped values hang on the gap, and the coefficient above all on the assumption that electrons and holes have the same relaxation time. At 600 K the two sets disagree even in its sign, so the bands alone don't settle it. At 300 K they hold only for a perfect crystal, since a real one's defects can outnumber so few carriers.", "The remaining notes are on the crystal's structure and ground state.", "At its size, the gap in r²SCAN+rVV10 is typically 20 to 40% too narrow, by our tests, and can be under half the real one."]}, "run_times": {"this_property": ["r²SCAN single point, 2 runs (9 atoms): 6 s (72 k-points) and 9 s (225 k-points) on 4 vCPUs (AMD EPYC).", "r²SCAN single point with band energies, 4 runs (9 atoms, 144 k-points): from 9 s (bands at 30 k-points) to 15 s (bands at 97 k-points) on 4 vCPUs (AMD EPYC), summing to 47 s.", "r²SCAN+SOC single point with band energies, 4 runs (9 atoms, 144 k-points): from 13 s (bands at 27 k-points) to 54 s (bands at 259 k-points) on 16 vCPUs, summing to 2.4 min.", "r²SCAN+SOC single point with band energies, 12 runs (9 atoms, 144 k-points): from 41 s to 2.5 min (both of those: bands at 234 k-points) on 16 vCPUs (Intel Xeon), summing to 18 min.", "BoltzTraP2, band interpolation and Boltzmann transport, 3 runs (9 atoms, 10 bands): from 74 s (1,699 irreducible k-points) to 3.0 min (3,375 irreducible k-points) on 4 vCPUs (AMD EPYC), summing to 6.2 min.", "Together these used 5.8 vCPU-hours."]}}